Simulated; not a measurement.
{"formula": "Na2SiP2", "space_group": "Ibam", "property": "elastic stiffness", "method": {"name": "r²SCAN, from the stresses under strains of about 1% with the atoms relaxed, at 0 K", "program": "dft", "known_error": "In our tests of r²SCAN on semiconductors and insulators without moments, the bulk modulus was typically 6% from the measured one (167 crystals), and the shear modulus 4%, mostly too high (57)."}, "notes": ["The constants are the independent ones, in Voigt's notation, with x along a and y in the plane of a and b.", "The first three moduli are a polycrystal's, as Hill's means of Reuss's and Voigt's bounds, and they give the sound speeds and the Debye temperature. The hydrostatic bulk modulus is a single crystal's, in the limit of zero pressure. The minimum conductivity is Cahill's estimate of what vibrations alone would carry in the same solid fully disordered, at high temperature, and isn't the crystal's.", "An elastically stable crystal can still have unstable vibrations.", "The remaining notes are on the crystal's structure and ground state.", "The gap in r²SCAN is typically 20 to 30% too narrow, by our tests."], "caution": "Some of these results are doubtful; see the notes after them.", "values": {"bulk_modulus_GPa": 34.8, "shear_modulus_GPa": 14.8, "young_modulus_GPa": 38.9, "poisson_ratio": 0.31, "elastically_stable": true, "elastic_constants_GPa": {"C11": 44.7, "C12": 38.0, "C13": 14.5, "C22": 59.5, "C23": 11.3, "C33": 84.9, "C44": 9.6, "C55": 15.3, "C66": 19.2}, "density_g_per_cm3": 2.08, "hydrostatic_bulk_modulus_GPa": 34.4, "bulk_modulus_bounds_GPa": [34.4, 35.2], "shear_modulus_bounds_GPa": [12.5, 17.2], "universal_anisotropy_index": 1.9, "bulk_over_shear_modulus": 2.35, "young_moduli_along_x_y_z_GPa": [19.8, 27.2, 80.2], "linear_compressibilities_along_x_y_z_per_TPa": [14.7, 5.83, 8.5], "longitudinal_sound_speed_km_per_s": 5.13, "transverse_sound_speed_km_per_s": 2.67, "mean_sound_speed_km_per_s": 2.99, "debye_temperature_K": 319, "minimum_lattice_thermal_conductivity_W_per_m_K": 0.75}, "structure": {"cell": {"a": 6.349, "b": 11.446, "c": 5.985}, "sites": [["Na", "8j", 0.1499, 0.3564, 0], ["Si", "4a", 0, 0, 0.25], ["P", "8j", 0.1878, 0.1049, 0]], "relaxed_in": "r²SCAN", "starting_structure": "a calculated one, made by putting other elements into a structure from the Materials Project or the Crystallography Open Database and relaxing it with the learned potential PET-OMat"}, "ground_state": {"method": "r²SCAN", "program": "dft", "energy_above_hull_meV_per_atom": 0, "magnetic_order": "none"}, "notes_on_the_results": {"notes": ["The crystal is so anisotropic that its polycrystal's shear modulus, and what follows from that, is only a rough guide."]}, "run_times": {"this_property": ["r²SCAN relaxation in a fixed cell for the elastic constants, 6 runs (10 atoms, 96 k-points, 4 steps): 8 to 14 s each on 16 vCPUs (Intel Xeon), summing to 57 s.", "r²SCAN relaxation in a fixed cell for the elastic constants (10 atoms, 96 k-points, 2 steps): 9 s on 4 vCPUs (Intel Xeon).", "Together these used 16 vCPU-minutes."]}}